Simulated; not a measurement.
{"formula": "CsTl2SbO4", "space_group": "Pmn2_1", "property": "orbital make-up of the electronic states", "method": {"name": "r²SCAN+rVV10, with Löwdin's projections of the states", "program": "our DFT code", "known_error": "In our tests on 61 crystals, our DFT code and VASP agreed within 0.05 eV on a centre and 1 point on a share nine times in ten, but another choice of orbitals often changes a share by 10 to 60% of itself, and typically moves a centre by 0.1 eV, or by 0.3 for an early metal's d and 0.7 for a metal's p."}, "notes": ["Our DFT code projects the states on free atoms' orbitals, made orthogonal by Löwdin's method, and our own script averages over energy, so counts and shares are approximate.", "A shell's centre is the mean energy of the middle 80% of its filled states, over all its element's atoms, and its marks are the means around their 10% and 90% points. Its count includes its share of the bonds, so a formally empty shell has one too.", "What a shell has below the lowest energy that is counted, as in the 2s bands of N, O and F, is left out, so its count can be short.", "Energies are from the valence-band top, and states are counted down to −12 eV, or −17 for Cs 5p, Tl 6s and Sb 5s. A shell may have gaps between its marks, so its centre is a mean and needn't be a level. Weight in a distant band can pull a mark far out, and the centre too.", "The shares of the highest filled and the lowest empty state are means over any states that are degenerate with them. Those within 0.3 eV can differ, since a flatter band nearby can outweigh that state.", "The rest of the states lies in shells that aren't named, such as most elements' outer s, or in no orbital, as between the atoms. Most metals' empty p shells aren't projected on, so their neighbours' counts and shares take in part of that weight.", "The empty d shell of Cs isn't projected on, so the other atoms' shares take in part of that weight.", "These states are calculated without spin–orbit coupling, which would split Cs 5p, Sb 5p and Tl 6p.", "The remaining notes are on the crystal's structure and ground state.", "The gap in r²SCAN+rVV10 is typically 20 to 30% too narrow, by our tests."], "values": {"filled_shells": {"Cs 5p": {"electrons_per_atom": 5.9, "centre_eV": -7.94, "lower_mark_eV": -8.1, "upper_mark_eV": -7.3}, "Tl 6s": {"electrons_per_atom": 1.7, "centre_eV": -3.8, "lower_mark_eV": -6.1, "upper_mark_eV": -0.6}, "Tl 6p": {"electrons_per_atom": 0.7, "centre_eV": -3.11, "lower_mark_eV": -6.9, "upper_mark_eV": -1.0}, "Sb 5s": {"electrons_per_atom": 0.7, "centre_eV": -7.91, "lower_mark_eV": -8.5, "upper_mark_eV": -7.1}, "Sb 5p": {"electrons_per_atom": 1.2, "centre_eV": -4.47, "lower_mark_eV": -5.9, "upper_mark_eV": -3.1}, "O 2p": {"electrons_per_atom": 5.0, "centre_eV": -2.91, "lower_mark_eV": -5.9, "upper_mark_eV": -1.5}}, "shares_within_0.3_eV_of_the_valence_band_top_percent": {"O 2p": 49, "Tl 6s": 40, "Tl 6p": 8, "the rest": 2}, "shares_within_0.3_eV_of_the_conduction_band_bottom_percent": {"Tl 6p": 49, "O 2p": 19, "Sb 5s": 9, "Tl 6s": 1, "the rest": 21}, "shares_of_the_highest_filled_state_percent": {"O 2p": 52, "Tl 6s": 40, "Tl 6p": 7, "the rest": 1}, "shares_of_the_lowest_empty_state_percent": {"Tl 6p": 51, "O 2p": 16, "Sb 5s": 6, "the rest": 26}}, "structure": {"cell": {"a": 8.196, "b": 8.063, "c": 5.696}, "sites": [["Cs", "2a", 0, 0.1002, 0], ["Tl", "4b", 0.2173, 0.332, 0.4906], ["Sb", "2a", 0, 0.7395, 0.4599], ["O", "2a", 0, 0.6981, 0.1301], ["O", "2a", 0, 0.9666, 0.5164], ["O", "4b", 0.1942, 0.6386, 0.572]], "relaxed_in": "r²SCAN+rVV10", "starting_structure": "a calculated one from the Alexandria database"}, "ground_state": {"method": "r²SCAN+rVV10", "program": "our DFT code", "energy_above_hull_meV_per_atom": 116, "magnetic_order": "none"}, "notes_on_the_results": {"notes": ["The highest energy at which Cs 5p holds most of the states is −7.73 eV, with no empty range between that and the next filled states."]}, "run_times": {"this_property": ["Our DFT code, r²SCAN+rVV10 single point with density of states (16 atoms, 45 k-points, 490-point k-mesh for the density of states): 55 s on 16 vCPUs (Intel Xeon)."]}}